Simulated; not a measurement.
{"formula": "CaIn4", "space_group": "Imma", "property": "plasma frequency and Fermi velocity", "method": {"name": "r²SCAN", "program": "The DFT code and BoltzTraP2 26.3.1", "known_error": "In our tests on 28 metals, its plasma frequencies missed the measured ones by 13% in the median and were mostly too high, most of all in the magnets Fe and FeSn, at 1.7 and 2.6 times the measured."}, "notes": ["BoltzTraP2 interpolated the bands from 8410 irreducible k-points. The sums over the Fermi surface are at 300 K, without spin–orbit coupling. The plasma frequency is Drude's, unscreened. All electrons are taken to have one mean free path λ, which isn't calculated. Correlations that make electrons heavier are left out."], "caution": "The crystal's structure or ground state is in some doubt; see the notes after the results.", "values": {"plasma_frequency_eV": 5.84, "rms_fermi_velocity_1e5_m_per_s": 8.79, "resistivity_times_mean_free_path_1e-16_ohm_m2": 13.4, "lowest_plasma_frequency_eV": 5.45, "highest_plasma_frequency_eV": 6.31, "resistivity_times_mean_free_path_along_best_axis_1e-16_ohm_m2": 11.8, "resistivity_times_mean_free_path_along_worst_axis_1e-16_ohm_m2": 15.2}, "structure": {"cell": {"a": 4.955, "b": 6.664, "c": 15.763}, "sites": [["Ca", "4e", 0, 0.25, 0.3944], ["In", "4a", 0, 0, 0], ["In", "4e", 0, 0.25, 0.6063], ["In", "8h", 0, 0.009, 0.8023]], "relaxed_in": "r²SCAN", "starting_structure": "a calculated one from the Alexandria database"}, "ground_state": {"method": "r²SCAN", "program": "dft", "energy_above_hull_meV_per_atom": 41, "magnetic_order": "none"}, "notes_on_the_results": {"notes": ["The plasma frequency is 6.31 eV along b, 5.74 along a and 5.45 along c, with a root mean square of 5.84. On their own k-mesh, these sums have 0.44 states per eV and atom at the Fermi level.", "The resistivity times λ is 11.8 × 10⁻¹⁶ Ω m² along b, 13.6 along a and 15.2 along c, with a harmonic mean of 13.4.", "The remaining notes are on the crystal's structure and ground state.", "Another structure of this formula, one built by analogy with a form of EuIn₄, in space group C2/m, lies 26 meV per atom below the crystal."]}, "run_times": {"this_property": ["r²SCAN single point with band energies, 15 runs (10 atoms, 200 k-points): from 9 s (bands at 65 k-points) to 59 s (bands at 2,103 k-points) on 16 vCPUs (AMD EPYC), summing to 8.5 min.", "BoltzTraP2, band interpolation and Boltzmann transport, 5 runs (10 atoms): from 8 s (6 bands, 65 irreducible k-points) to 58 s (7 bands, 2,800 irreducible k-points) on 4 vCPUs (AMD EPYC), summing to 1.7 min.", "BoltzTraP2, band interpolation and Boltzmann transport (10 atoms, 7 bands, 8,410 irreducible k-points): 3.5 min on 32 vCPUs (AMD EPYC).", "Together these used 4.3 vCPU-hours."]}}